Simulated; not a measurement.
{"formula": "Rb2PuI4Br2", "space_group": "C2/m", "property": "orbital make-up of the electronic states", "method": {"name": "r²SCAN+U (U = 1 eV on Pu), with Löwdin's projections of the states", "program": "dft", "known_error": "We haven't tested it with a U on an f shell, and without a U another choice of orbitals often changes a share by 10 to 60% of itself, and typically moves a centre by 0.1 eV, or by 0.3 for an early metal's d and 0.7 for a metal's p."}, "notes": ["The DFT code projects the states on free atoms' orbitals, made orthogonal by Löwdin's method, and our own script averages over energy, so counts and shares are approximate.", "A shell's centre is the mean energy of the middle 80% of its filled states, over all its element's atoms, and its marks are the means around their 10% and 90% points. Its count includes its share of the bonds, so a formally empty shell has one too.", "Energies are from the valence-band top, and states are counted down to −12 eV, or −17 for Rb 4p, Pu 6d, I 5p and Br 4p. A shell may have gaps between its marks, so its centre is a mean and needn't be a level. Weight in a distant band can pull a mark far out, and the centre too.", "The U lowers the filled states of the shell that it acts on and raises the empty ones, so these figures depend on its size.", "In reality the 5f states of Pu are much changed by spin–orbit coupling and by correlation, which are left out, so their figures are only a rough guide.", "The shares of the highest filled and the lowest empty state are means over any states that are degenerate with them. Those within 0.3 eV can differ, since a flatter band nearby can outweigh that state.", "The rest of the states lies in shells that aren't named, such as most elements' outer s, or in no orbital, as between the atoms. Most metals' empty p shells aren't projected on, so their neighbours' counts and shares take in part of that weight.", "The d shell of Pu is wide enough to take in part of the neighbours' states, so its weight in the filled states can be too high.", "These states are calculated without spin–orbit coupling, which would split Br 4p, I 5p and Rb 4p.", "The remaining notes are on the crystal's structure and ground state.", "r²SCAN+U can choose the wrong magnetic order, or give one to a crystal that really has none."], "caution": "The crystal's structure or ground state is in some doubt; see the notes after the results.", "structure": {"cell": {"a": 14.059, "b": 8.261, "c": 8.596, "beta": 128.92}, "sites": [["Rb", "4i", 0.2496, 0, 0.7757], ["Pu", "2a", 0, 0, 0], ["I", "8j", 0.0367, 0.2514, 0.2864], ["Br", "4i", 0.2446, 0, 0.1765]], "relaxed_in": "r²SCAN+U (U = 1 eV on Pu)", "starting_structure": "a calculated one from the Alexandria database"}, "values": {"filled_shells": {"Rb 4p": {"electrons_per_atom": 6.0, "centre_eV": -10.12, "lower_mark_eV": -10.2, "upper_mark_eV": -10.1}, "Pu 6d": {"electrons_per_atom": 2.4, "centre_eV": null, "lower_mark_eV": null, "upper_mark_eV": -1.4}, "Pu 5f": {"electrons_per_atom": 5.0, "centre_eV": -1.98, "lower_mark_eV": -2.6, "upper_mark_eV": -0.6}, "I 5p": {"electrons_per_atom": 5.3, "centre_eV": -1.16, "lower_mark_eV": -2.2, "upper_mark_eV": -0.4}, "Br 4p": {"electrons_per_atom": 5.4, "centre_eV": -1.78, "lower_mark_eV": -2.8, "upper_mark_eV": -0.6}}, "shares_within_0.3_eV_of_the_valence_band_top_percent": {"I 5p": 90, "Br 4p": 5, "Pu 5f": 4, "the rest": 1}, "shares_within_0.3_eV_of_the_conduction_band_bottom_percent": {"Pu 5f": 77, "I 5p": 15, "Br 4p": 6, "the rest": 1}, "shares_of_the_highest_filled_state_percent": {"I 5p": 99}, "shares_of_the_lowest_empty_state_percent": {"Pu 5f": 89, "I 5p": 8, "Br 4p": 2, "the rest": 1}}, "ground_state": {"method": "r²SCAN+U", "program": "dft", "energy_above_hull_meV_per_atom": 45, "magnetic_order": "antiferromagnetic"}, "notes_on_the_results": {"notes": ["Part of Pu 6d lies far down, among the s bands, which pull its lower mark down to −12.3 eV, and can pull its centre too, which comes out at −3.61 eV, so neither is given as a value.", "The highest energy at which Rb 4p holds most of the states is −10.01 eV, and the next band begins 6.75 eV above that.", "The remaining notes are on the crystal's structure and ground state.", "The ground state's moments on plutonium are the spins alone, without the orbital moments that spin–orbit coupling brings. The real moments on plutonium, and their order, may be quite different, or they may vanish.", "The electrons with a U may settle in several states, and this is the lowest that a search found in this cell."]}, "run_times": {"this_property": ["r²SCAN+U single point with density of states (18 atoms, 48 k-points, 245-point k-mesh for the density of states, spin-polarised): 6.5 min on 16 vCPUs (Intel Xeon)."]}}